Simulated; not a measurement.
{"formula": "Fr2TlGaF6", "space_group": "Fm-3m", "property": "band gap", "method": {"name": "HSE06, without phonons or spin–orbit coupling, but for the values that name the coupling", "program": "dft", "known_error": "In our tests on ten halides of Tl or Pb, HSE06 without spin–orbit coupling missed the measured gap by 0.3 eV on average, either way."}, "notes": ["HSE06's band edges were sought on its k-mesh, at points where the ground state's bands lie at or near their edges, and where its own levels pointed to a narrower gap. So a place that symmetry doesn't fix is usually taken from those bands, and is only rough.", "The change that spin–orbit coupling makes to the gap is from HSE06 made self-consistent with it.", "In our tests on five halides of Tl or Pb, HSE06's gap with the coupling was 0.4 to 1.0 eV narrower than the measured one.", "Coordinates of k are in the reciprocal axes of the conventional cell.", "The remaining notes are on the crystal's structure and ground state.", "Nearly all the compounds of Fr from which the hull is built are copies of like elements' compounds, so a missing competing phase is likelier than usual."], "values": {"band_gap_eV": 6.19, "gap_type": "indirect", "valence_top_at": "X", "conduction_bottom_at": "near k = (0.36, 0.36, 0.36)", "least_direct_gap_eV": 6.53, "least_direct_gap_at": "X", "band_gap_with_spin_orbit_eV": 5.78, "least_direct_gap_with_spin_orbit_eV": 6.15}, "structure": {"cell": {"a": 9.243}, "sites": [["Fr", "8c", 0.25, 0.25, 0.25], ["Tl", "4a", 0, 0, 0], ["Ga", "4b", 0.5, 0.5, 0.5], ["F", "24e", 0.2937, 0, 0]], "relaxed_in": "r²SCAN", "starting_structure": "a guess, made by putting other elements into another crystal's structure, with its cell estimated from like compounds, by learned potentials and a fit to DFT's volumes"}, "ground_state": {"method": "r²SCAN", "program": "dft", "energy_above_hull_meV_per_atom": 0, "band_gap_eV": 5.46, "band_gap_with_spin_orbit_eV": 5.02, "magnetic_order": "none"}, "run_times": {"this_property": ["HSE06 single point with band energies, 3 runs (10 atoms): from 9 s (3×3×3 k-mesh, bands at 1 k-point) to 18 s (3×3×3 k-mesh, bands at 6 k-points) on 16 vCPUs (Intel Xeon), summing to 37 s.", "HSE06+SOC single point with band energies (10 atoms, 16 k-points, bands at 1 k-point): 2.0 min on 32 vCPUs (Intel Xeon).", "Together these used 73 vCPU-minutes."]}}